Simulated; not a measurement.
{"formula": "C13H13NO2S", "space_group": "P2_1", "property": "effective masses", "method": {"name": "r²SCAN+rVV10 without spin–orbit coupling or phonons, as the bare bands' conductivity masses, averaged over each edge's carriers at 300 K", "program": "The DFT code and BoltzTraP2 26.3.1"}, "notes": ["A carrier's mass is the harmonic mean over directions.", "The distance to the next band is the least at one k-point, among the states within 0.1 eV of the edge.", "A density-of-states mass gives the effective density of states at 300 K, and can lie under the conductivity mass where a band isn't parabolic.", "Values are capped at 50 mₑ. A heavier mass is only rough, and the interpolation's noise can make it far too light.", "Coordinates of k are in the reciprocal axes of the conventional cell.", "The remaining notes are on the crystal's structure and ground state.", "In a crystal of molecules, the gap in r²SCAN+rVV10 was typically 35 to 45% narrower than by G₀W₀ in our tests."], "structure": {"cell": {"a": 5.416, "b": 7.932, "c": 13.321, "beta": 98.15}, "sites": [["C", "2a", -0.0116, 0, 0.4832], ["C", "2a", 0.0344, 0.5727, 0.951], ["C", "2a", 0.1017, 0.9374, 0.4031], ["C", "2a", 0.0979, 0.9765, 0.5824], ["C", "2a", 0.1995, 0.6696, 0.9074], ["C", "2a", 0.3245, 0.8896, 0.6049], ["C", "2a", 0.3317, 0.8521, 0.4248], ["C", "2a", 0.3556, 0.7042, 0.0781], ["C", "2a", 0.3827, 0.7451, 0.9803], ["C", "2a", 0.3821, 0.2591, 0.2708], ["C", "2a", 0.4408, 0.8283, 0.5261], ["C", "2a", 0.459, 0.7915, 0.3437], ["C", "2a", 0.4845, 0.2586, 0.827], ["H", "2a", 0.0096, 0.0257, 0.6446], ["H", "2a", 0.1241, 0.0018, 0.0849], ["H", "2a", 0.1057, 0.9078, 0.2626], ["H", "2a", 0.1867, 0.5669, 0.5336], ["H", "2a", 0.1879, 0.6874, 0.8263], ["H", "2a", 0.2158, 0.3003, 0.3019], ["H", "2a", 0.3409, 0.2563, 0.1886], ["H", "2a", 0.3713, 0.3653, 0.8461], ["H", "2a", 0.3549, 0.1581, 0.7973], ["H", "2a", 0.3607, 0.2297, 0.6348], ["H", "2a", 0.3835, 0.2612, 0.4598], ["H", "2a", 0.4362, 0.1334, 0.2995], ["H", "2a", 0.5292, 0.8285, 0.9626], ["O", "2a", 0.0104, 0.4597, 0.6925], ["O", "2a", 0.4158, 0.8739, 0.7051], ["N", "2a", 0.3676, 0.8129, 0.2502], ["S", "2a", 0.1021, 0.5737, 0.0806]], "relaxed_in": "r²SCAN+rVV10", "starting_structure": "a measured one from the Crystallography Open Database"}, "values": {"electron_mass_mₑ": 5.7, "electron_masses_by_direction_mₑ": {"along a": 2.6, "along b": 8.5, "normal to the ab plane": 44}, "electron_density_of_states_mass_mₑ": 4.8, "effective_density_of_conduction_states_at_300_K_per_cm3": 2.6e+20, "conduction_bottom_at": "zone-boundary point k = (0, 0, 0.5)", "distance_to_the_next_conduction_band_eV": 0.0, "hole_mass_mₑ": 9.6, "hole_masses_by_direction_mₑ": {"along b": 6.7, "at 3° from a": 6.8, "at 3° from the normal to the ab plane": "over 50"}, "hole_density_of_states_mass_mₑ": 6.3, "effective_density_of_valence_states_at_300_K_per_cm3": 4e+20, "valence_top_at": "zone-boundary point k = (0, 0, 0.5)", "distance_to_the_next_valence_band_eV": 0.0}, "ground_state": {"method": "r²SCAN+rVV10", "program": "dft", "energy_above_hull_meV_per_atom": 223, "magnetic_order": "none"}, "notes_on_the_results": {"notes": ["Holes, whose edge lies at the zone-boundary point k = (0, 0, 0.5): 6.68 mₑ along b, 6.84 at 3° from a and 66 at 3° from the normal to the ab plane, with a harmonic mean of 9.64. Their density-of-states mass, with all bands and valleys, is 6.34 mₑ. At the edge's own wavevector, the next band lies 0.21 eV lower. Among the states within 0.1 eV of the edge, that vertical distance falls to zero.", "The remaining notes are on the crystal's structure and ground state.", "Its volume ends 8% smaller than in the measured structure from which it began. The calculation leaves out thermal and zero-point expansion."], "on_the_method": {"known_error": "We have no test on crystals of molecules or on bands as narrow as its electrons' and holes', whose masses depend strongly on the functional, and whose real carriers often hop as small polarons."}}, "run_times": {"this_property": ["r²SCAN+rVV10 single point with band energies, 5 runs (60 atoms, 24 k-points): from 19 s (bands at 33 k-points) to 3.0 min (bands at 320 k-points) on 16 vCPUs, summing to 6.3 min.", "BoltzTraP2, band interpolation and Boltzmann transport (60 atoms, 6 bands, 176 irreducible k-points): 3 s on 4 vCPUs (Intel Xeon).", "Together these used 1.7 vCPU-hours."]}}